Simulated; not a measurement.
{"formula": "XeF4", "space_group": "P2_1/c", "property": "phonon spectrum", "method": {"name": "harmonic phonons by finite displacements in r²SCAN+rVV10", "program": "The DFT code for the forces and phonopy 4.13 for the interpolation, with our own scripts for the force constants and sums", "known_error": "In our tests of r²SCAN on insulators without moments, the highest optical frequency at Γ, without any longitudinal shift, was typically 1.3% from the measured one (91 crystals) and the entropy at 298 K 1.2% (62), with nine in ten within about 6 and 4%, but one soft polar mode was 30% too low."}, "notes": ["The force constants are from frozen waves at 10 distinct wavevectors, on a superlattice that is at least 13 Å across. One further wave was calculated apart, and the interpolation doesn't use it.", "The LO–TO splitting is from Born charges and ε∞ found by perturbation theory with r²SCAN.", "The optical frequencies at Γ are without the shift of the longitudinal modes.", "The sums over the modes are given whether or not the crystal survives to each temperature, and leave out anharmonicity and thermal expansion.", "The low modes, which move whole molecules or free atoms against one another, weren't tested against measurement.", "An instability between the calculated wavevectors could be missed, as could a weak one to a uniform strain.", "The Debye temperature is that of a Debye spectrum with the same mean frequency, and can lie far from the usual one, which rests on the sound waves.", "Wavevectors q are in the reciprocal axes of the conventional cell.", "The values leave out spin–orbit coupling.", "The remaining notes are on the crystal's structure and ground state.", "In a crystal of molecules, the gap in r²SCAN+rVV10 was typically 35 to 45% narrower than by G₀W₀ in our tests.", "With spin–orbit coupling a gap in r²SCAN+rVV10 is usually too narrow, so it needn't be nearer the real one than the gap without."], "caution": "Some of these results are doubtful; see the notes after them.", "structure": {"cell": {"a": 4.736, "b": 5.717, "c": 6.767, "beta": 121.34}, "sites": [["Xe", "2a", 0, 0, 0], ["F", "4e", 0.0575, 0.0217, 0.3087], ["F", "4e", 0.4246, 0.6646, 0.6361]], "relaxed_in": "r²SCAN+rVV10", "starting_structure": "a calculated one from the Materials Project"}, "values": {"has_imaginary_modes": false, "highest_frequency_cm-1": 618, "optical_frequencies_at_gamma_cm-1": [60, 67, 78, 88, 93, 113, 119, 122, 140, 142, 158, 164, 173, 202, 209, 214, 236, 267, 292, 489, 494, 500, 520, 521, 538, 546, 550], "highest_longitudinal_frequency_at_gamma_cm-1": 618, "frequencies_at_zone_boundary_cm-1": {"q = (1/2, 0, 0)": [28, 46, 56, 67, 73, 76, 81, 88, 90, 91, 138, 140, 144, 153, 163, 170, 197, 201, 202, 232, 286, 300, 500, 501, 505, 511, 544, 544, 560, 578], "q = (0, 1/2, 1/2)": [34, 34, 46, 46, 80, 80, 82, 82, 114, 114, 137, 137, 146, 146, 174, 174, 209, 209, 223, 223, 278, 278, 491, 491, 502, 502, 542, 542, 579, 579], "q = (0, 0, 1/2)": [40, 40, 56, 56, 59, 59, 89, 89, 113, 113, 125, 125, 155, 155, 172, 172, 208, 208, 222, 222, 283, 283, 490, 490, 516, 516, 540, 540, 595, 595], "q = (0, 1/2, 0)": [41, 41, 54, 54, 66, 66, 85, 85, 108, 108, 141, 141, 146, 146, 172, 172, 205, 205, 226, 226, 294, 294, 490, 490, 519, 519, 542, 542, 547, 547], "q = (1/2, 1/2, 1/2)": [45, 45, 66, 66, 72, 72, 87, 87, 96, 96, 140, 140, 145, 145, 167, 167, 203, 203, 221, 221, 289, 289, 493, 493, 523, 523, 543, 543, 566, 566], "q = (1/2, 0, 1/2)": [50, 50, 58, 58, 69, 69, 83, 83, 98, 98, 135, 135, 153, 153, 164, 164, 202, 202, 218, 218, 294, 294, 492, 492, 525, 525, 541, 541, 581, 581], "q = (1/2, 1/2, 0)": [50, 50, 66, 66, 71, 71, 85, 85, 90, 90, 132, 132, 158, 158, 166, 166, 202, 202, 217, 217, 294, 294, 499, 499, 523, 523, 541, 541, 554, 554]}, "dispersion_cm-1": {"(ζ, 0, 0)": {"ζ = 0": [0, 0, 0, 60, 67, 78, 89, 93, 113, 119, 122, 140, 142, 158, 164, 176, 202, 209, 214, 236, 267, 306, 489, 494, 500, 520, 538, 546, 550, 613], "ζ = 1/4*": [12, 30, 40, 54, 73, 78, 81, 90, 104, 110, 123, 142, 150, 150, 168, 174, 196, 199, 213, 233, 277, 303, 493, 496, 503, 528, 540, 545, 547, 594], "ζ = 1/2": [28, 46, 56, 67, 73, 76, 81, 88, 90, 91, 138, 140, 144, 153, 163, 170, 197, 201, 202, 232, 286, 300, 500, 501, 505, 511, 544, 544, 560, 578]}, "(0, ζ, 0)": {"ζ = 0": [0, 0, 0, 61, 67, 79, 88, 93, 113, 119, 122, 141, 142, 158, 166, 173, 202, 209, 214, 236, 292, 297, 489, 494, 500, 521, 538, 538, 546, 569], "ζ = 1/4*": [19, 31, 37, 56, 71, 73, 82, 93, 109, 114, 127, 143, 145, 154, 168, 173, 201, 211, 216, 233, 293, 295, 489, 491, 505, 530, 533, 541, 546, 561], "ζ = 1/2": [41, 41, 54, 54, 66, 66, 85, 85, 108, 108, 141, 141, 146, 146, 172, 172, 205, 205, 226, 226, 294, 294, 490, 490, 519, 519, 542, 542, 547, 547]}, "(0, 0, ζ)": {"ζ = 0": [0, 0, 0, 60, 67, 78, 88, 93, 113, 119, 122, 140, 144, 158, 164, 173, 202, 209, 214, 236, 267, 294, 489, 494, 517, 520, 538, 546, 550, 618], "ζ = 1/4*": [27, 29, 42, 49, 68, 78, 78, 94, 113, 116, 121, 134, 149, 159, 167, 174, 204, 209, 215, 231, 272, 291, 486, 493, 516, 519, 540, 540, 573, 610], "ζ = 1/2": [40, 40, 56, 56, 59, 59, 89, 89, 113, 113, 125, 125, 155, 155, 172, 172, 208, 208, 222, 222, 283, 283, 490, 490, 516, 516, 540, 540, 595, 595]}}, "density_of_states": {"bin_width_cm-1": 40, "percent_of_modes": [4, 17, 13, 13, 9, 11, 1, 6, 0, 0, 0, 0, 10, 12, 4, 0]}, "mean_frequency_cm-1": 243, "mean_frequency_by_element_cm-1": {"Xe": 170, "F": 261}, "debye_temperature_of_the_mean_frequency_K": 466, "widest_gap_cm-1": 176, "branch_groups": [{"branches": 16, "range_cm-1": [0, 177], "kinetic_energy_percent": {"F": 72, "Xe": 28}}, {"branches": 4, "range_cm-1": [194, 236], "kinetic_energy_percent": {"F": 99}}, {"branches": 2, "range_cm-1": [267, 306], "kinetic_energy_percent": {"F": 73, "Xe": 27}}, {"branches": 8, "range_cm-1": [482, 618], "kinetic_energy_percent": {"F": 87, "Xe": 13}}], "zero_point_energy_meV_per_atom": 45.2, "vibrational_free_energy_meV_per_atom": {"50 K": 44, "100 K": 40, "200 K": 21, "298 K": -7, "600 K": -132, "1000 K": -356}, "vibrational_entropy_J_per_K_mol_atoms": {"50 K": 4.9, "100 K": 12.1, "200 K": 23.2, "298 K": 31.3, "600 K": 47.2, "1000 K": 59.7}, "isochoric_heat_capacity_J_per_K_mol_atoms": {"50 K": 7.5, "100 K": 13.3, "200 K": 18.8, "298 K": 21.4, "600 K": 23.9, "1000 K": 24.6}, "isochoric_specific_heat_at_298_K_J_per_g_K": 0.517, "mean_on_site_force_constant_N_per_m": {"Xe": 482, "F": 113}, "rms_displacement_along_one_axis_at_298_K_Å": null, "rms_displacement_along_one_axis_at_0_K_Å": null, "rms_displacement_by_axis_at_298_K_Å": null}, "measured": ["Measured: Debye temperature 122 K (solid, stated as somewhat uncertain).", "Measured: heat capacity 118 J/(mol K) (solid, 298 K).", "Measured: standard entropy 166.9 J/(mol K) (solid, 298.15 K).", "Measured: standard entropy 166.9 J/(mol K), or 33.38 J/(K·mol of atoms) (solid, 298.15 K)."], "ground_state": {"method": "r²SCAN+rVV10", "program": "dft", "energy_above_hull_meV_per_atom": 0, "magnetic_order": "none"}, "notes_on_the_results": {"notes": ["No mode is imaginary at the wavevectors that were calculated. Between them the interpolation dips to 14i cm⁻¹ in a few modes, which is probably its own error. Calculated directly at q = (1/4, 0, −1/8), where it gave 14i, the lowest mode is 21 cm⁻¹. At its other dips, calculated directly, the lowest mode is 14 cm⁻¹ at q = (1/8, 0, −1/4).", "The zone's boundary is listed only where a wave doubles the cell. The softest mode there has 67% of its kinetic energy on Xe and 33% on F, and moves the atoms mostly along c.", "The displacements are unsettled and may be far off, and the sums at 50 to 200 K are less sure than the rest, since they rest on the longest waves, which the interpolation makes too soft.", "The dispersion's lines are in the reciprocal axes of the conventional cell, and run from Γ up to the wave that doubles the primitive cell. A point with * is interpolated, which is least sure for the lowest branches, and can make a real mode imaginary. At ζ = 0 the longitudinal modes have their shift for that direction. Here the interpolation may well make the lowest modes too soft."]}, "run_times": {"this_property": ["r²SCAN+rVV10 single point, 21 runs (10 atoms): from 11 s to 24 s (both of those: 64 k-points) on 4 vCPUs (Intel Xeon), summing to 5.5 min.", "r²SCAN+rVV10 single point, 105 runs: from 6 s (20 atoms, 32 k-points) to 71 s (80 atoms, 12 k-points) on 16 vCPUs, summing to 31 min.", "r²SCAN DFPT permittivity and Born charges with their ground state (10 atoms, 60 k-points, further k-points of its own for the field's response): 8 s on 16 vCPUs (Intel Xeon).", "phonopy, phonon spectrum and thermal properties from given force constants (10 atoms): 2 s on 4 vCPUs (AMD EPYC).", "phonopy, phonon density of states from given force constants (10 atoms): 3 s on 4 vCPUs (AMD EPYC).", "phonopy, phonon dispersion from given force constants (10 atoms): 2 s on 4 vCPUs (AMD EPYC).", "Together these used 8.6 vCPU-hours."]}}